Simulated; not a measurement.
{"fragment": "AlH(CH3)", "formula": "AlCH4", "covered_by": "PF3*, 3 in the cell, or 3.2 a nm²", "face": "NiAl(110)", "about": "Part of a network of reactions for the thermal atomic layer deposition of NiAl on itself. The slab was cut from the crystal at rev-vdW-DF2's lattice (a = 2.881 Å), and is 6.2 Å thick, with its lowest 50% of atoms held and Al and Ni outermost. In rev-vdW-DF2 it had the lowest surface energy of 8 endings of 5 low-index faces that aren't polar, each in its smallest cell, at chemical potentials midway between those of the film's equilibria with its two neighbouring solids. In rev-vdW-DF2's tests of this slab with Cl, CO and an adatom, a finer k-mesh than the energies' moved an energy of adsorption by up to 0.02 eV (1.2%), a wider cell (where the site was the same) by 0.01 eV (1.1%), and more held layers by 0.04 eV (2.9%), where the percentages are of those energies' mean size.", "method": "Plane-wave PAW DFT in our DFT code. rev-vdW-DF2 made the structures and vibrations, from starts that learned potentials proposed, and r²SCAN+rVV10, optB88-vdW and RPBE are single points on those structures. optB88-vdW is close kin to rev-vdW-DF2, so their agreement shows little. RPBE has no dispersion, so it binds large fragments too weakly, to the slab and to each other. A star marks what is adsorbed. Energies are electronic, with no zero-point energy unless they say so. PET-MAD ran with D3 dispersion. The slab is Al32Ni32, with its lowest 32 atoms held, in a cell of 0.94 nm² by 22.5 Å, with a dipole correction. Its k-mesh is 2×2 shifted for structures and 3×3 for energies, which are extrapolated from a Gaussian smearing of 0.2 eV. Each energy had a search for lower electronic states. rev-vdW-DF2's also tested for a magnet, and the other methods have spin only where it found one. In a bond or a structure the slab's atoms are marked (s) and the layer's (l), and z is from the slab's highest atom under the layer alone. Atoms count as bonded within 1.22 times the sum of their covalent radii plus 0.1 Å, and hollows of different stacking aren't told apart. Wavenumbers are with the slab held still, so by the reduced mass the stretch of a bond to one of its atoms is too low, by up to about half where that atom is much the lighter. The layer is held still too, so the stretch of a heavy atom's bond to one of its light atoms can be several times too low. The layer's copies are spectators, and whatever the equation names is added to them. Every structure has that same count, which stay whole on the slab but are arranged anew, and its energy is taken against the layer alone, as its own search arranged it, which needn't be the lowest way. What is added can squeeze the spectators into the rest of a small cell, which can cost more than on a wide face at this coverage. Only a metal atom that is added, bare or in a complex, may bond to spectators, and not if one of its ligands is their like. Any other bond to one counts as another species, and so as another step. Whether such a layer would form, or last at a process's temperature, isn't tested here.", "the_layer_alone_in_rev-vdW-DF2": {"copies_by_their_bonds": {"P to 1 Ni": 3}}, "known_errors": ["Against 9 binding energies of H, O and small molecules on Ru, Rh and Ir, derived from measurements, the mean absolute error was 0.33 eV (29% of the mean size) in rev-vdW-DF2, 0.49 (43%) in r²SCAN+rVV10, 0.33 (29%) in optB88-vdW and 0.29 (25%) in RPBE. In rev-vdW-DF2, all of them were too strong. RPBE's error is mostly that of NH₃ and two alkanes, which it binds too weakly or not at all. In rev-vdW-DF2, 7 differences between them of over 0.2 eV (0.61 on average) were 25% off, and 100% had the right sign. So rev-vdW-DF2 missed our pass mark (0.2 eV and 25%, with differences under 50% off and 85% right in sign). Trends between faces are barely tested. No measured case had a halogen, a precursor or a large ligand, or was on Mo or a compound.", "In all 26 whole reactions that were checked against tabulated enthalpies (of metal halides, carbonyls and RuO₄), all four methods put the way from the gaseous precursor to the film too far uphill, by a mean 1.6 to 1.9 eV a molecule (47% to 57% of the mean size). Their spread doesn't show this error, and how it's shared among the steps is unknown.", "That check is of clean faces. Among spectators only two values were checked, water's binding among O on Ru and CO's barrier to burning among O on Rh (with 0.44 of a layer, against the measured 0.5), and the mean absolute error was 0.18 eV (20% of the mean size) in rev-vdW-DF2, 0.33 (37%) in r²SCAN+rVV10, 0.18 (21%) in optB88-vdW and 0.27 (30%) in RPBE. These are too few for a pass.", "A lower arrangement may exist. A fragment that is no step's reactant has seldom had such a start.", "Of 161 random states and tops on covered faces, a search twice as long from another seed found one lower by over 0.1 eV for 29 (18%), by 1.12 eV at most, and only a higher one for 25. It found one for 1 of the 2 that had none.", "In 14 random cases with no spin in the narrower cells, VASP's r²SCAN+rVV10 gave the saddles' heights over their two ends within 0.008 eV of this program's on average (1.0% of their mean size), and 0.04 eV at worst."], "search": "The learned potential PET-MAD relaxed 72 starts, and then 32 changes to the lowest. Some were set aside, as a spectator broke up (17 starts); it broke up (3 starts). Another learned potential relaxed the lowest again. DFT relaxed 4 of the proposed structures.", "reaction": "Al(solid) + CH4(g) → AlH(CH3)*", "its_energy_eV": {"covered": {"rev-vdW-DF2": -0.65, "r²SCAN+rVV10": -0.81, "optB88-vdW": -0.76, "RPBE": -0.08, "range": "0.73 eV, 127% of their mean size (0.16 eV without RPBE)", "signs": "agree"}, "clean": {"rev-vdW-DF2": -0.49, "r²SCAN+rVV10": -0.67, "optB88-vdW": -0.54, "RPBE": -0.11}}, "rise_from_the_clean_face_eV": {"rev-vdW-DF2": -0.16, "r²SCAN+rVV10": -0.14, "optB88-vdW": -0.22, "RPBE": 0.03, "range": "0.25 eV, 182% of their mean size (0.08 eV without RPBE)", "signs": "too near zero to tell"}, "in_rev-vdW-DF2": {"bonded": "Al to 2 Al and 2 Ni; H to 1 Ni", "bonded_on_the_clean_face": "Al to 2 Al and 2 Ni; H to 1 Ni", "bonds_to_the_slab_Å": {"Al1–Ni(s)": [2.33, 2.43], "Al1–Al(s)": [2.85, 2.86], "H6–Ni(s)": [1.56]}, "own_bonds_Å": {"Al1–C2": 1.95, "C2–H3": 1.1, "C2–H4": 1.1, "C2–H5": 1.1, "Al1–H6": 1.83}, "bader_charge_e": 0.72, "bader_charges_e": {"Al1": 1.86, "C2": -0.73, "H3": 0.02, "H4": 0.02, "H5": 0.02, "H6": -0.48}, "work_function_eV": {"the_layer_alone": 5.2, "with_it": 4.95}, "wavenumbers_cm-1": "76 85 89 142 179 242 264 648 650 660 1029 1172 1391 1394 1611 2939 3017 3027", "to_the_nearest_spectators_Å": ["H6–P(l) 2.90", "Al1–F(l) 3.26", "Al1–F(l) 3.26"], "structure_Å": "Al1 0.00 0.00 1.76; C2 -0.21 -0.30 3.67; H3 0.27 0.50 4.26; H4 -1.28 -0.32 3.93; H5 0.23 -1.26 3.96; H6 1.06 1.47 1.51; Al(s) 1.80 -1.06 -0.19; Al(s) -1.59 1.34 -0.19; Ni(s) -0.70 -1.00 -0.23; Ni(s) 0.95 1.34 -0.04; P(l) 2.69 3.80 2.09; F(l) -1.55 2.62 2.90; F(l) 3.00 -0.58 2.90"}, "run_times": ["a search for a fragment's layers with the learned potential PET-MAD (96 atoms): 1,125 s on 16 vCPUs (AMD EPYC).", "anneals by molecular dynamics, and relaxations with a learned potential, and not DFT (76 atoms): 105 s on one shared H100.", "relaxations with a learned potential, and not DFT, 2 runs (76 to 82 atoms): 1 to 2 s each on one shared H100.", "rev-vdW-DF2 relaxation of a slab in our DFT code, 9 runs (76 to 82 atoms): 41 to 179 s each on 16 vCPUs (AMD EPYC, Intel Xeon).", "rev-vdW-DF2 single point on a slab in our DFT code, with a search for lower electronic states, 3 runs (76 to 82 atoms): 24 to 189 s each on 16 vCPUs (AMD EPYC, Intel Xeon).", "a search for a fragment's poses with the learned potential PET-MAD (70 atoms): 159 s on 16 vCPUs (AMD EPYC).", "a search for a fragment's poses among spectators with the learned potential PET-MAD (82 atoms): 314 s on 16 vCPUs (AMD EPYC).", "r²SCAN+rVV10 single point on a slab in our DFT code, with a search for lower electronic states, 2 runs (76 to 82 atoms): 70 to 84 s each on 16 vCPUs (AMD EPYC).", "optB88-vdW single point on a slab in our DFT code, with a search for lower electronic states, 2 runs (76 to 82 atoms): 23 to 55 s each on 16 vCPUs (AMD EPYC, Intel Xeon).", "RPBE single point on a slab in our DFT code, with a search for lower electronic states, 2 runs (76 to 82 atoms): 19 to 24 s each on 16 vCPUs (AMD EPYC).", "rev-vdW-DF2 force constants of an adsorbate by finite differences in our DFT code (82 atoms): 311 s on 16 vCPUs (AMD EPYC)."]}